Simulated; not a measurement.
{"property": "capture of carriers at a defect's level", "host": "crystalline InGaZnO₄, with Ga and Zn ordered in rows", "formula": "InGaZnO4", "space_group": "P2/m", "defect": "an interstitial F next to an interstitial F", "symbol": "F_i–F_i", "level": "(-1/-2)", "series": ["Capture at the levels of F_i–F_i in crystalline InGaZnO₄, with Ga and Zn ordered in rows", "Capture at the (-1/-2) level of F_i in crystalline InGaZnO₄, with Ga and Zn ordered in rows, alone and with a neighbouring defect"], "method": "Every value is calculated by DFT, and not measured, in our plane-wave PAW DFT code. Each is under its method's name: the screened hybrid HSE06; DD-r²SCAN, which is r²SCAN with a share of 1/ε∞ = 0.247 of unscreened exact exchange; the middle-range hybrid HISS; or plain r²SCAN, whose gap is too narrow. The cell has 168 sites, on r²SCAN's lattice, with one mean-value k-point and smooth cutoffs centred on 510 eV (HSE06 and HISS) and 570 eV (DD-r²SCAN and r²SCAN). Each charge's start came from a search of many sites, shapes and spins in r²SCAN and HSE06, on an earlier build. HSE06 relaxed those starts. To find two states that a downhill path joins, one charge's structure is then given the other charge and relaxed. Each method relaxed both states at those spins, and followed each along the line through the minima, with closed shells kept unpolarised. Lower electronic states were searched for at both minima's structures, and not at the other points. The points take a looser SCF tolerance than the default, which moved a test's energy by under 0.2 meV. Where the carrier leaves its orbital on the defect, the difference of the two curves is extended as a straight line. Levels have Kumagai and Oba's correction (Phys. Rev. B 89, 195205), and count from that method's own band edges. The ions beyond the cell are added, as a second vibration that a point charge displaces, to the relaxation energies, Huang–Rhys factors, light, barriers and cross-sections. Cross-sections follow Alkauskas, Yan and Van de Walle (Phys. Rev. B 90, 075202), on each method's anharmonic curves. All take HSE06's electron–phonon coupling with the bands within 26 meV of the edge, uncorrected for the cell's charge, and a point charge's Sommerfeld factor at HSE06's harmonic mean mass. That analysis is by our own code. There is no spin–orbit coupling, dispersion term, vibrational entropy or narrowing of the gap by vibrations.", "lab_check": {"result": "This kind missed most of the marks that were set before it was compared with measurements. Only its levels passed. The figures are HSE06's, mostly for Si, Ge and GaN, and no gate oxide or silicon nitride was checked.", "levels": "Passed in HSE06 and DD-r²SCAN, and missed in the other two. 55 of 57 were found, and missed by 0.13 eV on average (10% of the gap), and by up to 0.67. DD-r²SCAN's missed by 0.13, HISS's by 0.18 and r²SCAN's by 0.28. Differences within a host missed by 0.14 eV, which is 90% of their mean size, though those over 0.2 eV had the right sign in 93% of pairs. The only three in oxides (Ga₂O₃ and ZnO) were all about 0.4 eV too shallow (34 to 71% of their depth). HSE06's gaps of GaN and AlN are 8% too narrow, and the other hybrids' 5 to 16% too wide. Oxides' gaps may be further off.", "relaxation_energies": "Missed. 20 were too large by 0.17 eV on average (53% of the measured mean), as an offset and not a factor, and the other hybrids' were larger still. In GaN about 0.07 eV of that comes from how the measured ones are defined. Changes within a host were good to 28%, and those over 0.1 eV had the right sign in 96% of pairs. Ten phonon energies were 37% too low, largely as they leave out the ions beyond the cell.", "light": "Missed. All 16 energies were too low, by 0.45 eV on average (17%; DD-r²SCAN's missed by 12% and HISS's by 11%) and by up to 1.3 in ZnO, though changes over 0.2 eV within a host all had the right sign. Ten widths in GaN were within 11% on average, but their order was unreliable.", "cross_sections": "Missed badly. 30 of 44 got a value. The 16 that release under three times their relaxation energy were off by a median factor of 10, and by up to 10⁵. The other 14 were off by a median factor of about 6,000, and by up to 10¹⁰ or more, nearly all too low, as were all 7 at attractive centres.", "barriers": "Missed. The cross-sections' own had a value for only 11, which missed by 0.02 eV on average, or as much as their size. Of the 16 classical barriers on the curves, 8 were under 0.1 eV, and the rest were 0.12 to 2.3 eV. So a high barrier or a small cross-section here doesn't show that the real capture is slow."}, "known_error": "A random sample, of 69 levels of 25 defects, was repeated in HSE06 in a cell about twice as large, at one k-point. In gaps over 2 eV the levels moved by 0.3% of the gap on average, the relaxation energies by 1.5% of their mean and the barriers by 5% of theirs. In narrower gaps those were 1.3%, 7% and 27%, the last mostly in a few cases. Cross-sections typically moved under twofold, but at worst by over 10⁵ (in Ge). By the later, fuller set of those repeats, about one in nine distances between the minima, and one in seven Huang–Rhys factors, moved by 10% or more. Searching 26 crossings in all coordinates changed their barriers by about 20% of their mean, and lowered 5 by over 0.1 eV. In a small cell, VASP's HSE06 repeated 172 sums of the two relaxation energies to 0.3% of their mean in the wider gaps, and to 0.5% in the narrower. In one more it ended in another electronic state, and was 55% higher. A barrier that rests on an extended curve is rough. Searching 61 defects again, with three times the random moves, found a lower state at 7 of their 183 stable charges (4%).", "definitions": "Q is the mass-weighted distance along the straight line from the higher charge's minimum (x = 0) to the lower's (x = 1). A charge's relaxation energy is its energy at the other's structure above its own minimum. Its phonon energy is from the cell's curvature along Q about that minimum, and its Huang–Rhys factor counts the phonons in its relaxation. A barrier on the curves is the least classical energy at which the two states meet, with the carrier at its band's edge. Tunnelling or a crossing off the line can make a real activation energy far lower, and a repulsive centre's field adds to it. Marcus's is (released − λ)²/4λ, for the mean relaxation energy λ, where the two are within twofold. A capture is inverted if it releases more than the final charge's relaxation energy. Light's energies are vertical ones, between the level and that band's edge. They're given where they lie in the gap and both charges keep the carrier on the defect, and don't show that it glows. A width is at half height, for a Gaussian. It takes one vibration along the line for all those in the cell, and so is narrower than they would give wherever soft and stiff ones both take part. A cross-section is for direct capture by many phonons alone, into one final structure, and is the coefficient over √(3kT/m), with the density-of-states mass. It leaves out capture through excited or hydrogen-like states, other vibrations, Auger capture and light, so a real one can be far larger. The carrier is taken to be in its band, though many oxides trap holes by themselves. A host's atom between the sites, with an empty site beside it, has sometimes just swung aside by about 1 Å, with its bonds whole. A small v is a vacancy.", "notes_with_values_in_HSE06_unless_they_name_another_method": ["Some of these results are doubtful; see the notes after them."], "band_gap_eV": {"HSE06": 3.02, "DD-r²SCAN": 4.08, "HISS": 4.04, "r²SCAN": 1.79}, "level_above_valence_band_eV": {"HSE06": 1.84, "DD-r²SCAN": 2.48, "HISS": 2.38, "r²SCAN": 1.04}, "distance_between_the_minima_u½Å": {"HSE06": 2.88, "DD-r²SCAN": 3.02, "HISS": 3.13, "r²SCAN": 2.39}, "longest_move_of_an_atom_Å": {"HSE06": 0.2, "DD-r²SCAN": 0.23, "HISS": 0.24, "r²SCAN": 0.15}, "part_of_each_relaxation_energy_from_ions_beyond_the_cell_eV": 0.26, "states": [{"charge": -1, "net_spin_μB": 1, "structure_in_HSE06": "One O lies between the sites, with 2 Ga at 1.91 Å, 1 Zn at 2.24 Å and 2 O at 2.41 to 2.45 Å. One F lies between the sites, with 1 Ga at 1.88 Å, 2 Zn at 1.99 to 2.27 Å and 2 O at 2.41 to 2.45 Å. One F lies between the sites, with 1 Ga at 1.89 Å, 2 Zn at 2.00 to 2.29 Å and 2 O at 2.42 to 2.45 Å. A 4-fold site of O is empty, 1.51 Å from the O, 1.49 Å from the F and 1.47 Å from the F.", "relaxation_energy_eV": {"HSE06": 1.05, "DD-r²SCAN": 1.23, "HISS": 1.35, "r²SCAN": 0.67}, "phonon_energy_meV": {"HSE06": 30, "DD-r²SCAN": 30, "HISS": 31, "r²SCAN": 27}, "Huang_Rhys_factor": {"HSE06": 30.0, "DD-r²SCAN": 36.0, "HISS": 39.0, "r²SCAN": 19.0}}, {"charge": -2, "net_spin_μB": 0, "structure_in_HSE06": "One O lies between the sites, with 2 Ga at 1.81 Å and 1 Zn at 2.02 Å. One F lies between the sites, with 1 Ga at 1.90 Å, 2 Zn at 1.98 to 2.23 Å and 2 O at 2.39 to 2.43 Å. One F lies between the sites, with 1 Ga at 1.90 Å, 2 Zn at 1.99 to 2.24 Å and 2 O at 2.39 to 2.42 Å. A 4-fold site of O is empty, 1.48 Å from the O, 1.53 Å from the F and 1.52 Å from the F.", "relaxation_energy_eV": {"HSE06": 1.24, "DD-r²SCAN": 1.37, "HISS": 1.47, "r²SCAN": 0.89}, "phonon_energy_meV": {"HSE06": 33, "DD-r²SCAN": 34, "HISS": 34, "r²SCAN": 31}, "Huang_Rhys_factor": {"HSE06": 34.0, "DD-r²SCAN": 37.0, "HISS": 39.0, "r²SCAN": 24.0}}], "electron_capture": {"reaction": "F_i–F_i(-1) + e⁻ → F_i–F_i(-2)", "centre": "repulsive", "energy_released_eV": {"HSE06": 1.18, "DD-r²SCAN": 1.6, "HISS": 1.67, "r²SCAN": 0.75}, "barrier_on_the_curves_eV": {"HSE06": 0.0, "DD-r²SCAN": 0.01, "HISS": 0.01, "r²SCAN": 0.01}, "Marcus's_barrier_eV": {"HSE06": 0.0, "DD-r²SCAN": 0.02, "HISS": 0.01, "r²SCAN": 0.0}, "emitted_light_eV": {"DD-r²SCAN": 0.22, "HISS": 0.2}, "absorbed_light_that_frees_the_carrier_eV": {"HSE06": 2.23, "DD-r²SCAN": 2.83, "HISS": 3.02, "r²SCAN": 1.42}, "doubts_on_the_cross_section": "The coupling along the line is very weak, as it is where symmetry forbids it, so other vibrations, or a band just past the edge, may carry the capture.", "direct_multiphonon_cross_section_at_300_K_cm²": {"HSE06": 5.2e-18, "DD-r²SCAN": 5e-18, "HISS": 5.4e-18, "r²SCAN": 3.2e-18}, "its_range_among_the_hybrids_in_decades": 0.0, "in_HSE06": {"coupling_eV_per_u½Å": 0.0038, "coupling_taken_at": "F_i–F_i(-2)", "Sommerfeld_factor_at_300_K": 0.041, "coefficient_at_300_K_cm³_per_s": 1.2e-10, "cross_section_cm²": {"150 K": 2.6e-18, "450 K": 6.3e-18}, "its_activation_energy_near_300_K_eV": 0.02}}, "hole_capture": {"reaction": "F_i–F_i(-2) + h⁺ → F_i–F_i(-1)", "centre": "attractive", "energy_released_eV": {"HSE06": 1.84, "DD-r²SCAN": 2.48, "HISS": 2.38, "r²SCAN": 1.04}, "barrier_rests_on_an_extended_curve_in": "DD-r²SCAN, HISS and r²SCAN", "barrier_on_the_curves_eV": {"DD-r²SCAN": "0.4 to 0.7, by where the extension begins", "r²SCAN": 0.08}, "Marcus's_barrier_eV": {"HSE06": 0.11, "DD-r²SCAN": 0.27, "HISS": 0.17, "r²SCAN": 0.02}, "emitted_light_eV": {"HSE06": 0.79, "DD-r²SCAN": 1.26, "HISS": 1.03, "r²SCAN": 0.37}, "its_width_at_0_K_eV": {"HSE06": 0.43, "DD-r²SCAN": 0.47, "HISS": 0.5}, "absorbed_light_that_frees_the_carrier_eV": {"DD-r²SCAN": 3.86, "HISS": 3.84}, "doubts_on_the_cross_section": "An attractive centre often captures much faster through its hydrogen-like states. A value over 2.1e-14 cm² passes what s-wave scattering allows at 300 K, so it only shows that the capture is very fast.", "direct_multiphonon_cross_section_at_300_K_cm²": {"HSE06": 5.1e-16, "HISS": 2.9e-16, "r²SCAN": 2.6e-14}, "its_range_among_the_hybrids_in_decades": 0.2, "in_HSE06": {"coupling_eV_per_u½Å": 0.012, "coupling_taken_at": "F_i–F_i(-1)", "Sommerfeld_factor_at_300_K": 35.0, "coefficient_at_300_K_cm³_per_s": 4.2e-09, "cross_section_cm²": {"150 K": 3.9e-16, "450 K": 9e-16}, "its_activation_energy_near_300_K_eV": 0.03}}, "agreement_between_methods": {"the_level_lies": {"in the gap's upper half": "HSE06, DD-r²SCAN, HISS and r²SCAN"}, "the_lower_barrier_on_the_curves_is": {"the electron's": "HSE06, HISS and r²SCAN"}, "the_electron's_capture_is": {"not inverted": "HSE06 and r²SCAN", "inverted": "DD-r²SCAN and HISS"}, "the_hole's_capture_is": {"inverted": "HSE06, DD-r²SCAN, HISS and r²SCAN"}, "range_of_λ_among_the_hybrids_as_percent_of_its_mean": 20}, "atoms_in_HSE06": {"orbital_that_takes_the_carrier": "By Löwdin's projections at x = 0.5 and one k-point, which can make like atoms differ, it has 66% on O1 (mostly p), 7% on O3 (mostly p) and 5% on O6 (mostly p), and 1% on the half of the atoms that is furthest from the defect.", "bonds_and_near_distances_that_change_most_Å_from_-1_to_-2": ["O1–Zn2 2.244 → 2.020", "Zn2–O9 2.084 → 2.276", "Ga2–O1 1.908 → 1.811", "Ga1–O1 1.905 → 1.811", "Ga1–O7 2.137 → 2.213", "Ga2–O8 2.106 → 2.180"], "columns": "atom | place at x = 0, in Å from the defect's middle | move to x = 1, in Å | moments at x = 0 and 1, in μB | Bader charges likewise", "nearest_atoms": ["F1 | 0.02 1.47 0.13 | 0.02 0.03 0.06 | 0.00 0.00 | -0.81 -0.81", "F2 | 1.27 -0.72 0.12 | 0.04 0.00 0.05 | 0.00 0.00 | -0.81 -0.81", "O1 | -1.27 -0.73 -0.36 | -0.01 -0.01 0.16 | 0.74 0.00 | -0.84 -1.36", "Ga1 | -1.81 1.08 -0.10 | 0.03 -0.08 0.00 | 0.01 0.00 | 2.06 2.05", "Ga2 | 0.02 -2.11 -0.08 | -0.04 0.07 -0.01 | 0.01 0.00 | 2.06 2.06", "Zn1 | 1.95 1.13 -0.20 | 0.00 0.00 0.02 | 0.00 0.00 | 1.41 1.41", "Zn2 | -3.20 -1.86 -0.17 | 0.17 0.11 0.02 | 0.02 0.00 | 1.39 1.38", "Zn3 | 0.02 3.73 -0.14 | -0.01 -0.02 0.00 | 0.00 0.00 | 1.40 1.40", "Zn4 | 3.25 -1.85 -0.11 | -0.01 0.00 0.01 | 0.00 0.00 | 1.40 1.40", "Zn5 | 0.08 0.04 2.41 | -0.03 -0.01 -0.04 | 0.00 0.00 | 1.37 1.38", "O2 | -1.87 2.97 0.12 | 0.00 -0.03 0.00 | 0.00 0.00 | -1.33 -1.33", "O3 | -3.43 0.12 0.28 | -0.06 0.10 0.04 | 0.05 0.00 | -1.31 -1.34", "O4 | 1.63 -3.11 0.15 | -0.02 0.01 0.00 | 0.00 0.00 | -1.34 -1.34", "O5 | 3.57 0.11 0.25 | 0.01 0.01 0.00 | 0.00 0.00 | -1.33 -1.33", "O6 | -1.62 -3.07 0.28 | 0.06 -0.09 0.03 | 0.04 0.00 | -1.32 -1.34", "O7 | -1.67 0.92 2.03 | -0.01 0.02 0.08 | 0.00 0.00 | -1.34 -1.34", "O8 | -0.05 -1.91 2.01 | 0.02 -0.02 0.07 | 0.00 0.00 | -1.34 -1.34", "O9 | -4.99 -2.90 0.07 | 0.01 0.01 0.01 | 0.00 0.00 | -1.34 -1.34"]}, "curves_in_HSE06": {"columns": "x | Q in u½Å | the cell's energy in eV above its own minimum, of F_i–F_i(-1) | of F_i–F_i(-2). Brackets mark a point that the curve leaves out, as one charge's electrons are changing their state there or before it, and a dash one that wasn't obtained.", "points": ["-1.68 | -4.84 | 2.613 | (5.886)", "-1.24 | -3.59 | 1.408 | (4.367)", "-0.82 | -2.37 | 0.606 | 3.038", "-0.41 | -1.17 | 0.145 | 1.880", "0.00 | 0.00 | 0.000 | 0.983", "0.25 | 0.72 | 0.053 | 0.563", "0.50 | 1.44 | 0.210 | 0.255", "0.75 | 2.16 | 0.461 | 0.065", "1.00 | 2.88 | 0.787 | 0.000", "1.37 | 3.95 | 1.354 | 0.149", "1.74 | 5.01 | (2.001) | 0.612", "2.10 | 6.06 | – | 1.414", "2.47 | 7.13 | – | 2.617"]}, "host_crystal": {"primitive_cell_Å": ["6.6346 0.0248 0.0275", "-1.6479 2.8543 0.0000", "1.6985 0.9806 8.6074"], "supercell_matrix": [[-2, -3, 1], [0, 3, -1], [-1, -3, -1]], "nearest_image_Å": 13.2, "means_over_directions_in_r²SCAN": {"optical_permittivity": 4.05, "static_permittivity": 11.9, "mean_longitudinal_optical_phonon_meV": 70}, "masses_of_one_band_and_valley_in_HSE06": {"electron": {"density_of_states": 0.25, "harmonic_mean": 0.25}, "hole": {"density_of_states": 2.1, "harmonic_mean": 1.7}}}, "notes_on_the_results": {"notes_with_values_in_HSE06_unless_they_name_another_method": ["F_i–F_i(-1) is never the lowest charge (a negative U), by at least 0.18 eV: 0 and -2 are equal at 1.96 eV from the valence band's edge.", "This F_i–F_i(-2) lies 0.06 eV above the lowest that was found at that charge. The level between the two charges' lowest states is at 1.78 eV from the valence band's edge.", "When the lowest F_i–F_i(-2) was given a hole, it relaxed to a state 0.19 eV above the lowest F_i–F_i(-1).", "In DD-r²SCAN the range of the hole's barrier includes an extension from a point at which two orbitals seem to mix, which tends to be too high."]}, "run_times": ["HSE06 relaxation and search for lower electronic states in our DFT code, 4 runs (170 atoms): 25 to 36 s each on one H100.", "HSE06 in our DFT code: both charges' relaxations, the points of both curves, and the searches for lower electronic states (170 atoms): 243 s on one H100.", "HSE06 relaxation of the perfect supercell, and band edges in the primitive cell, in our DFT code (168 atoms): 20 s on one H200.", "HSE06 electron–phonon couplings with the band edges in our DFT code (170 atoms): 174 s on one H100.", "DD-r²SCAN in our DFT code: both charges' relaxations, the points of both curves, and the searches for lower electronic states (170 atoms): 333 s on one H100.", "DD-r²SCAN relaxation of the perfect supercell, and band edges in the primitive cell, in our DFT code (168 atoms): 20 s on one H200.", "HISS in our DFT code: both charges' relaxations, the points of both curves, and the searches for lower electronic states (170 atoms): 300 s on one H100.", "HISS relaxation of the perfect supercell, and band edges in the primitive cell, in our DFT code (168 atoms): 41 s on one H200.", "r²SCAN in our DFT code: both charges' relaxations, the points of both curves, and the searches for lower electronic states (170 atoms): 1,177 s on 32 vCPUs (AMD EPYC 9755).", "r²SCAN relaxation of the perfect supercell, and band edges in the primitive cell, in our DFT code (168 atoms): 36 s on 32 vCPUs (AMD EPYC)."]}